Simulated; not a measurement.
{"formula": "C12H12MnN10O2", "space_group": "P2_1/c", "property": "Bader charges", "method": {"name": "r²SCAN+rVV10, with Bader's analysis of the density", "program": "our DFT code", "known_error": "In our tests on over 100 crystals, our DFT code's and VASP's mean charges of an element differed by 0.01 e in the median, and by about 0.3 e at most, in perchlorates, where our DFT code's match a calculation with all the electrons."}, "notes": ["Sites are numbered by element in the order of the structure's list, and are given only where an element's atoms differ by 0.05 e or more.", "A Bader charge is not an oxidation state: in a salt it's usually smaller, and in an alloy it also counts how the atoms share the space.", "Our own script averages the atoms' charges, and gives any maximum of the density on a bond between two like atoms of a non-metal or metalloid to those atoms.", "The remaining notes are on the crystal's structure and ground state.", "Without a U, the gap in r²SCAN+rVV10 of a compound with moments on an open d shell can be several times too narrow.", "r²SCAN+rVV10 can choose the wrong magnetic order, or give one to a crystal that really has none."], "caution": "The crystal's structure or ground state is in some doubt; see the notes after the results.", "structure": {"cell": {"a": 7.888, "b": 12.92, "c": 7.299, "beta": 99.93}, "sites": [["Mn", "2a", 0, 0, 0], ["C", "4e", 0.0704, 0.2245, 0.9512], ["C", "4e", 0.2168, 0.1773, 0.8858], ["C", "4e", 0.3377, 0.023, 0.8145], ["C", "4e", 0.3476, 0.2343, 0.8282], ["C", "4e", 0.4709, 0.0741, 0.7507], ["C", "4e", 0.477, 0.1816, 0.7601], ["O", "4e", 0.1489, 0.0112, 0.284], ["N", "4e", 0.0358, 0.1752, 0.4627], ["N", "4e", 0.0534, 0.6674, 0.4928], ["N", "4e", 0.113, 0.6716, 0.9731], ["N", "4e", 0.1665, 0.7346, 0.4457], ["N", "4e", 0.214, 0.0731, 0.882], ["H", "4e", 0.1097, 0.0681, 0.3585], ["H", "4e", 0.1469, 0.5527, 0.858], ["H", "4e", 0.3285, 0.5609, 0.3131], ["H", "4e", 0.3456, 0.1819, 0.3354], ["H", "4e", 0.419, 0.7234, 0.7864], ["H", "4e", 0.4297, 0.5303, 0.8003]], "relaxed_in": "r²SCAN+rVV10", "starting_structure": "a measured one from the Crystallography Open Database"}, "values": {"mean_charges_e": {"Mn": 1.54, "C": 0.34, "O": -1.3, "N": -0.64, "H": 0.28}, "charges_of_unlike_sites_e": {"C1": 1.04, "C2": 0.55, "C3": 0.54, "C4": -0.01, "C5": -0.03, "C6": -0.02, "N1": -0.76, "N2": -0.8, "N3": -0.18, "N4": -0.11, "N5": -1.35, "H1": 0.63, "H2": 0.63, "H3": 0.09, "H4": 0.09, "H5": 0.11, "H6": 0.11}, "mean_basin_volumes_Å3": {"Mn": 10.5, "C": 9.9, "O": 18.4, "N": 13.3, "H": 5.0}}, "ground_state": {"method": "r²SCAN+rVV10", "program": "our DFT code", "energy_above_hull_meV_per_atom": 231, "magnetic_order": "antiferromagnetic", "kind_of_order_is_decided_in_this_method": false}, "notes_on_the_results": {"notes": ["The basins leave out 2% of the cell, where the density is under 0.001 electrons per bohr³.", "The remaining notes are on the crystal's structure and ground state.", "The magnetic order is undecided, since the lowest states are too close to rank with confidence. The spins lie 7.3 Å or more apart and hardly couple, so they would be paramagnetic at all but the lowest temperatures."]}, "run_times": {"this_property": ["Our DFT code, r²SCAN+rVV10 single point with Bader charges (74 atoms, 60 k-points, spin-polarised): 72 s on 16 vCPUs (AMD EPYC)."]}}